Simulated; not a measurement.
{"formula": "SnO2", "space_group": "P4_2/mnm", "property": "the elastic constants, and the bulk, shear and Young's moduli", "method": {"name": "small strains, starting from the crystal as relaxed in rev-vdW-DF2", "program": "VASP 6.6.1", "run_in": "rev-vdW-DF2", "as_run": ["VASP strained the relaxed crystal, in rev-vdW-DF2."], "in_general": "The cell is strained slightly along each independent direction, its atoms are relaxed, and the elastic constants are read from the stresses, in the ground state's own method and magnetic order. The moduli are Hill's means for a dense polycrystal at 0 K. They say how a perfect crystal gives at first, and nothing of when it yields or breaks. Our DFT code, VASP or ABINIT gives the forces and stresses, and our own scripts fit the constants to them. Outside our DFT code they also relax the atoms, and they correct VASP's stress for its cutoff."}, "notes": ["VASP strained the relaxed crystal, in rev-vdW-DF2."], "caution": "Some of these results are doubtful; see the notes after them.", "structure": {"cell": {"a": 4.791, "c": 3.231}, "sites": [["Sn", "2a", 0, 0, 0], ["O", "4f", 0.3063, 0.3063, 0]], "relaxed_in": "rev-vdW-DF2", "starting_structure": "a measured one from the Crystallography Open Database"}, "values": {"bulk_modulus_in_GPa": 183, "shear_modulus_in_GPa": 86, "Young's_modulus_in_GPa": 223}, "notes_on_the_results": {"notes": ["Elastic constants in GPa (atoms relaxed under strains of about 1%, x along a and y in the plane of a and b): C₁₁ = 221, C₁₂ = 156, C₁₃ = 134, C₃₃ = 387, C₄₄ = 87.9, C₆₆ = 188.", "A polycrystal, by Hill's mean: bulk modulus 183 GPa, shear modulus 86.1 GPa, Young's modulus 223 GPa, Poisson's ratio 0.30. The crystal is so anisotropic that the mean is only a rough guide, since Reuss's and Voigt's bounds put the shear modulus between 72.5 and 99.7 GPa."]}, "run_times": {"this_calculation": ["The learned potential PET-OMat, finite-difference Hessian to precondition DFT's relaxation, 4 runs (6 atoms): 9 to 10 s each on 4 vCPUs (AMD EPYC), summing to 37 s.", "VASP, rev-vdW-DF2 relaxation in a fixed cell for the elastic constants, 4 runs (6 atoms, 648 k-points): from 94 s (2 steps) to 6.0 min (5 steps) on 16 vCPUs (AMD EPYC), summing to 15 min.", "Together these used 4.0 vCPU-hours."]}}